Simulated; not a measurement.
{"formula": "Ca3Mn2Si4O14", "space_group": "C2/c", "property": "dielectric response", "method": {"name": "r²SCAN+U (U = 1.7 eV on Mn) finite displacements for the vibrations and the Born charges, by forces and Berry phases, and HSE06 perturbation theory for the electronic permittivity, at 0 K, in its magnetic order", "program": "dft", "known_error": "In our tests of this method on magnetic insulators in which HSE06 gave a value, most of them with a U, the electronic permittivity was typically 5% from the measured one (12 crystals, whose mean errors reached 10%), and the static one typically 7% (15, many measured at room temperature, whose mean errors reached 21%)."}, "notes": ["Perturbation theory here doesn't take r²SCAN with spin, so the electronic permittivity is HSE06's, on the same structure.", "The indices and the reflectance, at normal incidence, hold well below the gap and above the vibrations, and the polarisability is by Clausius and Mossotti's relation. A single permittivity is a mean over directions, and the single index and the reflectance follow from the mean electronic permittivity. The principal indices are listed lowest first, and the birefringence is their spread.", "Tensors have x along a and y in the plane of a and b, and a Born tensor is that of the atom at its site's listed position, with a row for each direction of the field. An element's sites are numbered in the structure's order.", "The listed frequencies are harmonic, at Γ and transverse, with each degenerate set given once. Stability away from Γ wasn't calculated.", "The remaining notes are on the crystal's structure and ground state.", "The measured crystal that matches it was made under high pressure, and may be only metastable at normal pressure.", "In our tests on oxides, the gap in r²SCAN with a U missed measured ones by 0.5 eV on average, and was about as often too wide as too narrow.", "r²SCAN+U can choose the wrong magnetic order, or give one to a crystal that really has none."], "caution": "The crystal's structure or ground state is in some doubt; see the notes after the results.", "structure": {"cell": {"a": 16.909, "b": 7.645, "c": 10.04, "beta": 123.01}, "sites": [["Ca", "4e", 0, 0.342, 0.25], ["Ca", "8f", 0.1971, 0.0331, 0.459], ["Mn", "4a", 0, 0, 0], ["Mn", "4e", 0, 0.7859, 0.25], ["Si", "8f", 0.1265, 0.3414, 0.6452], ["Si", "8f", 0.1774, 0.2878, 0.1577], ["O", "8f", 0.0519, 0.4045, 0.6873], ["O", "8f", 0.0659, 0.0385, 0.7177], ["O", "8f", 0.0873, 0.2088, 0.4974], ["O", "8f", 0.1028, 0.1608, 0.0175], ["O", "8f", 0.1666, 0.4903, 0.0924], ["O", "8f", 0.1821, 0.289, 0.321], ["O", "8f", 0.2207, 0.2739, 0.8156]], "relaxed_in": "r²SCAN+U (U = 1.7 eV on Mn)", "starting_structure": "a measured one from the Crystallography Open Database"}, "values": {"static_permittivity": 11.1, "electronic_permittivity": 3.15, "ionic_permittivity": 7.93, "refractive_index": 1.77, "principal_refractive_indices": [1.736, 1.764, 1.821], "birefringence": 0.085, "reflectance_below_the_gap": 0.078, "electronic_polarisability_Å3_per_formula_unit": 27.1, "static_permittivity_tensor": [[15.4, 0, 1.79], [0, 9.05, 0], [1.79, 0, 8.75]], "electronic_permittivity_tensor": [[3.1, 0, -0.14], [0, 3.11, 0], [-0.14, 0, 3.23]], "born_charges_e": [{"site": "Ca1", "mean": 2.5, "tensor": [[2.21, 0, -0.11], [0, 2.82, 0], [-0.05, 0, 2.47]]}, {"site": "Ca2", "mean": 2.5, "tensor": [[2.52, 0.18, 0.13], [0.13, 2.32, 0.07], [0.08, 0.12, 2.67]]}, {"site": "Mn1", "mean": 3.07, "tensor": [[2.6, 0.17, -0.77], [-0.05, 2.65, -0.84], [0.11, -0.54, 3.97]]}, {"site": "Mn2", "mean": 2.97, "tensor": [[3.16, 0, -0.67], [0, 3.07, 0], [-1.2, 0, 2.69]]}, {"site": "Si1", "mean": 3.29, "tensor": [[3.54, 0.1, 0.24], [0.75, 3.24, -0.03], [-0.04, 0.32, 3.08]]}, {"site": "Si2", "mean": 3.22, "tensor": [[3.08, -0.02, 0.26], [0.07, 3.43, 0.26], [0.27, 0.38, 3.15]]}, {"site": "O1", "mean": -1.89, "tensor": [[-2.32, -0.23, 0.42], [-0.48, -2.1, 0.19], [0.41, 0.05, -1.24]]}, {"site": "O2", "mean": -2.01, "tensor": [[-1.62, 0.62, 0.37], [0.33, -1.52, -0.34], [0.28, -0.48, -2.9]]}, {"site": "O3", "mean": -1.84, "tensor": [[-1.69, -0.15, 0.07], [-0.23, -1.93, -0.24], [0.09, -0.36, -1.92]]}, {"site": "O4", "mean": -1.9, "tensor": [[-1.78, -0.4, -0.34], [-0.36, -1.8, -0.57], [-0.22, -0.46, -2.11]]}, {"site": "O5", "mean": -1.9, "tensor": [[-1.65, 0.29, 0.07], [0.43, -2.74, 0.08], [0.11, 0.08, -1.3]]}, {"site": "O6", "mean": -1.87, "tensor": [[-1.75, -0.16, 0.17], [-0.11, -1.72, 0.06], [0.17, -0.07, -2.15]]}, {"site": "O7", "mean": -1.88, "tensor": [[-2.33, 0.32, -0.62], [0.13, -1.44, 0.12], [-0.58, 0.09, -1.86]]}], "infrared_active_frequencies_cm-1": [75, 116, 130, 142, 147, 152, 157, 166, 171, 180, 181, 187, 198, 203, 211, 214, 225, 226, 240, 240, 251, 259, 262, 272, 282, 289, 294, 296, 311, 312, 330, 351, 361, 376, 384, 385, 415, 417, 431, 442, 447, 457, 465, 482, 497, 505, 532, 545, 553, 567, 602, 622, 648, 664, 672, 722, 746, 893, 903, 905, 926, 963, 970, 972, 985, 990, 1005, 1015, 1040], "permittivity_that_each_adds": [2.45, 0.23, 0.23, 0.06, 0.27, 0.1, 0.01, 0.22, 0.0, 0.09, 0.03, 0.02, 0.03, 0.0, 0.35, 0.04, 0.0, 0.35, 0.02, 0.09, 0.03, 0.56, 0.01, 0.26, 0.0, 0.01, 0.04, 0.2, 0.06, 0.03, 0.0, 0.09, 0.01, 0.06, 0.03, 0.08, 0.1, 0.03, 0.11, 0.24, 0.01, 0.02, 0.03, 0.03, 0.26, 0.02, 0.0, 0.21, 0.01, 0.01, 0.04, 0.14, 0.0, 0.0, 0.01, 0.05, 0.01, 0.02, 0.1, 0.08, 0.13, 0.02, 0.01, 0.0, 0.05, 0.08, 0.0, 0.07, 0.0], "other_optical_frequencies_cm-1": [84, 103, 126, 131, 138, 146, 155, 157, 169, 169, 173, 177, 187, 190, 195, 202, 215, 217, 232, 240, 243, 257, 269, 274, 279, 284, 306, 321, 331, 333, 343, 356, 385, 401, 416, 417, 430, 440, 451, 468, 488, 497, 502, 530, 552, 560, 571, 583, 640, 642, 676, 679, 731, 751, 883, 901, 902, 936, 970, 974, 975, 988, 994, 1001, 1034, 1056], "highest_polar_longitudinal_frequency_cm-1": 1089}, "ground_state": {"method": "r²SCAN+U", "program": "dft", "energy_above_hull_meV_per_atom": 7, "magnetic_order": "ferromagnetic", "kind_of_order_is_decided_in_this_method": false}, "notes_on_the_results": {"notes": ["Of the 7.93 that the ions add to the mean permittivity, 2.45 comes from the vibration at 75 cm⁻¹ (kinetic energy 68% Ca and 24% O). The polar vibrations' mean frequency, weighted by what each adds and taken over inverse squares, is 122 cm⁻¹.", "The lowest optical vibration's kinetic energy is 68% Ca and 24% O, and the highest one's 53% O and 47% Si.", "The structure's symmetry forbids piezoelectricity.", "For comparison, the crystal was relaxed again and calculated wholly in PBEsol, with a U of 3.9 eV on Mn. Its volume there is 0.3% smaller. Its gap on the k-mesh is then 2.03 eV. That gives a mean electronic permittivity of 3.55 and a static one of 12.9, with the lowest vibration at 65 cm⁻¹. That relaxation, and any run in PBEsol with phonons or Berry phases, count in this record's times, but not in its values.", "The remaining notes are on the crystal's structure and ground state.", "The magnetic order is undecided, since the lowest states are too close to rank with confidence."]}, "run_times": {"this_property": ["r²SCAN+U finite-difference Γ-point phonons with their ground state (46 atoms, 36 k-points, spin-polarised): 37 min on 16 vCPUs (AMD EPYC).", "r²SCAN+U single point with Berry-phase polarisation, 70 runs (46 atoms, 4×4×4 k-mesh, spin-polarised): 56 s to 2.7 min each on 16 vCPUs, summing to 98 min.", "HSE06 single point (46 atoms, 12 k-points, spin-polarised): 9.1 min on 16 vCPUs (AMD EPYC).", "HSE06 DFPT permittivity and Born charges with their ground state (46 atoms, 12 k-points, further k-points of its own for the field's response, spin-polarised): 11 min on 32 vCPUs (AMD EPYC).", "PBEsol+U single point, 3 runs (46 atoms, spin-polarised): from 14 s (24 k-points) to 30 s (72 k-points) on 16 vCPUs (AMD EPYC), summing to 60 s.", "PBEsol+U search for the lowest filling of the orbitals (46 atoms, 9 k-points, spin-polarised, light settings): 55 s on 4 vCPUs (AMD EPYC).", "PBEsol+U relaxation (46 atoms, 24 k-points, spin-polarised, 7 steps): 27 s on 16 vCPUs (AMD EPYC).", "PBEsol+U single point with band energies, 2 runs (46 atoms, 72 k-points, spin-polarised): 27 s (bands at 27 k-points) and 64 s (bands at 47 k-points) on 16 vCPUs (AMD EPYC).", "PBEsol+U DFPT Γ-point phonons, permittivity and Born charges with their ground state (46 atoms, 36 k-points, further k-points of its own for the field's response, spin-polarised): 8.4 min on 16 vCPUs (AMD EPYC).", "Together these used 47 vCPU-hours."]}}